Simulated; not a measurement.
{"formula": "Y3ZrSb5", "space_group": "P6_3/mcm", "property": "relaxed structure and formation energy", "method": {"name": "r²SCAN+rVV10", "program": "dft"}, "notes": ["A learned potential took the relaxation's first steps, and DFT finished it. No distortion of lower symmetry was looked for, except any that an order of spins or orbitals brings, so the crystal may be unstable against one.", "The values with spin–orbit coupling rest on a further run, with no atom moved. All the others leave it out.", "The hull is built from a list of measured and predicted phases of these elements, in the same method. Most of those were relaxed by a learned potential and then loosely by DFT, which in a few left the potential's cell as it was.", "In our tests the cohesive energies of 22 transition metals missed by 0.4 eV per atom on average, and a compound carries its elements' errors in proportion.", "The states at the Fermi level are averaged over about 0.1 eV.", "A label such as Sb1 counts that element's sites, in the structure's order.", "The formation energy is relative to hcp Y (ferromagnetic in r²SCAN+rVV10, unlike the real metal; the moments lower that metal by about 40 meV per Y atom), ω-Zr (lower in r²SCAN+rVV10 than its usual form) and rhombohedral Sb.", "Our list of phases has no other structure of this formula, so none was compared."], "values": {"formation_energy_eV_per_atom": -1.052, "energy_above_hull_meV_per_atom": 105, "cohesive_energy_eV_per_atom": 4.72, "band_gap_eV": 0.0, "states_at_fermi_level_per_eV_per_atom": 0.39, "unenhanced_sommerfeld_coefficient_mJ_per_K2_per_mol_of_atoms": 0.93, "density_g_per_cm3": 6.9, "volume_Å3_per_atom": 25.85, "magnetic_order": "none", "formation_energy_with_spin_orbit_eV_per_atom": -1.058, "band_gap_with_spin_orbit_eV": 0.0, "states_at_fermi_level_with_spin_orbit_per_eV_per_atom": 0.36, "dimensions_of_bonding": 3, "is_polar": false, "nearest_neighbours_Å": {"Zr–Sb": 2.94, "Sb–Sb": 3.1, "Y–Sb": 3.16}, "neighbours": {"Y": "9 Sb at 3.16 to 3.29 Å and 2 Y at 3.80 Å", "Zr": "6 Sb at 2.94 Å and 2 Zr at 3.10 Å", "Sb1": "2 Sb at 3.10 Å and 6 Y at 3.29 Å", "Sb2": "2 Zr at 2.94 Å and 5 Y (2 at 3.16, 1 at 3.25 and 2 at 3.28 Å)"}, "shortest_distances_of_other_pairs_Å": {"Y–Zr": 3.88}, "lowest_mixture_of_other_formulas": [{"formula": "YSb", "space_group": "Fm-3m", "share_of_atoms": 0.667, "formation_energy_eV_per_atom": -1.405, "structure_is_from": "the Materials Project"}, {"formula": "ZrSb2", "space_group": "Pnnm", "share_of_atoms": 0.333, "formation_energy_eV_per_atom": -0.661, "structure_is_from": "the Materials Project"}], "energy_above_that_mixture_meV_per_atom": 105}, "structure": {"cell": {"a": 9.306, "c": 6.202}, "sites": [["Y", "6g", 0.3821, 0, 0.25], ["Zr", "2b", 0, 0, 0], ["Sb", "4d", "1/3", "2/3", 0], ["Sb", "6g", 0.7313, 0, 0.25]], "relaxed_in": "r²SCAN+rVV10", "before_relaxation": {"source": "a guess, made by putting other elements into another crystal's structure, and relaxing or resizing it with learned potentials", "space_group": "P6_3/mcm", "cell": {"a": 9.341, "c": 6.237}, "sites": [["Y", "6g", 0.3841, 0, 0.25], ["Zr", "2b", 0, 0, 0], ["Sb", "4d", "1/3", "2/3", 0], ["Sb", "6g", 0.7325, 0, 0.25]]}}, "notes_on_the_results": {"notes": ["The relaxed crystal is itself among the listed phases, one built by analogy with a form of Ce₃ZrSb₅.", "No lower state came from starting with parallel spins."], "on_the_method": {"known_error": "On compounds with a large volume per atom in our tests, it missed measured formation enthalpies by 0.06 eV per atom and volumes by 1.7% on average. Its competing phases and elements may have used any of our builds. Put on one zero, their energies agreed within 0.13 meV per atom in nine of ten, but about one magnetic run in fifty ended in another state."}}, "run_times": {"relaxation_and_ground_state": ["The learned potential PET-MAD, first guess at the structure, which DFT may not use (18 atoms): 11 s on 4 vCPUs (AMD EPYC).", "r²SCAN+rVV10 single point, 2 runs (18 atoms): 17 s (96 k-points, light settings) and 31 s (36 k-points, spin-polarised) on 4 vCPUs (Intel Xeon).", "r²SCAN+rVV10 single point, 3 runs (18 atoms): from 14 s to 27 s (both of those: 96 k-points, spin-polarised, light settings) on 16 vCPUs (Intel Xeon), summing to 60 s.", "r²SCAN+rVV10 relaxation, 2 runs (18 atoms): 14 s (96 k-points, 5 steps) and 20 s (216 k-points, 4 steps) on 16 vCPUs (Intel Xeon).", "r²SCAN+rVV10 single point with band energies (18 atoms, 175 k-points, bands at 72 k-points): 28 s on 16 vCPUs (Intel Xeon).", "r²SCAN+rVV10 single point with density of states (18 atoms, 80 k-points, 640-point k-mesh for the density of states): 18 s on 16 vCPUs (Intel Xeon).", "r²SCAN+rVV10+SOC single point with density of states (18 atoms, 80 k-points, 640-point k-mesh for the density of states): 37 s on 16 vCPUs (Intel Xeon).", "Together these used 51 vCPU-minutes."]}}